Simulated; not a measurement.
{"formula": "HfCrIr2", "space_group": "P4/mmm", "property": "magnetocrystalline anisotropy and orbital moments", "method": {"name": "r²SCAN with spin–orbit coupling, in the projected form, by second variation, summed by tetrahedra", "program": "dft", "known_error": "On 20 ferromagnetic metals in our tests, given their measured structures and orders, it had the measured easy direction for 16 and the anisotropy constant within a factor of two for 10, but another order can reverse its sign. r²SCAN has no unique form for spins that can tilt. On 60 random magnets with small cells, in the DFT code but with smearing, older PAW data and coarser k-meshes, the spin–orbit part in its multicollinear form, which we trust less, differed from the projected form's by a median of 21%, and had the other sign for 6. In the projected form, second variation came within 10% of self-consistent runs for 56 of the 58 of those that had both."}, "notes": ["These values belong to the calculated collinear order, which may well not be the real one, and another order would have others.", "With so heavy an element, second variation can be a third off a self-consistent result.", "The anisotropy is for 0 K, and includes the dipolar energy. We haven't tested the orbital moments against measurements.", "The remaining notes are on the crystal's structure and ground state.", "r²SCAN puts the magnetic metals Cr, Fe and Co too low in energy beside many of their compounds, so one that has been made can seem unstable, most of all where that element is among its competing phases.", "r²SCAN can give a metal moments that are too large, or that the real one lacks, and can choose the wrong order."], "caution": "The crystal's structure or ground state is in some doubt; see the notes after the results.", "values": {"anisotropy_constant_MJ_per_m3": 4.64, "anisotropy_energy_meV_per_magnetic_atom": 1.8, "easy_axis": "c", "direction_is_clear_of_the_k_point_error": true, "orbital_moments_μB": {"spins along c": {"Cr": 0.039}, "spins along a": {"Cr": 0.048}}}, "structure": {"cell": {"a": 4.148, "c": 3.626}, "sites": [["Hf", "1a", 0, 0, 0], ["Cr", "1c", 0.5, 0.5, 0], ["Ir", "2e", 0, 0.5, 0.5]], "relaxed_in": "r²SCAN", "starting_structure": "a calculated one from the Alexandria database"}, "ground_state": {"method": "r²SCAN", "program": "dft", "energy_above_hull_meV_per_atom": 3, "magnetic_order": "antiferromagnetic", "kind_of_order_is_decided_in_this_method": false}, "notes_on_the_results": {"notes": ["In the calculated order, spins are opposed in all of the Cr–Cr pairs at 3.63 Å and in all at 4.15 Å. The real crystal's pattern can be another.", "Spin–orbit coupling is added to the collinear state by second variation. In r²SCAN the spin moments within atomic spheres are Cr ±3.24 μB.", "The easy axis is c. Spins at right angles to it, along a, cost 1.81 meV per magnetic atom more, so K = 4.64 MJ/m³, to within about 0.30 from the k-points and how they are summed.", "In meV per magnetic atom, the energy along a less that along c is made of +1.59 from spin–orbit coupling in second variation with smearing, +0.23 from removing the smearing and −0.02 from the dipolar fields between the atoms (without a sample's shape). Half the change in each element's spin–orbit energy is Hf +0.11, Cr −0.23, Ir +1.60. That splits what two elements cause together equally between them, and would add up to the first part if second order were exact.", "Orbital moments are means over a site's atoms, projected on orthogonalised (Löwdin) atomic orbitals, in second variation, and positive where parallel to the atom's spin.", "The dipolar part is summed over the spin density of the run without spin–orbit coupling. It leaves out each atom's field on itself, taking an atom to be all the points that lie nearest to it.", "In its projected form, r²SCAN sees the spin density only along the direction that is being tested, so a tilt of the spins away from that direction has no exchange field.", "The finest k-mesh has 9,261 points. The directions' energies are summed on it by tetrahedra, which have no smearing but converge more slowly with the k-mesh. The density, the spin and orbital moments and the elements' shares have a Gaussian smearing of 0.1 eV. The PAW data and the cutoff, of 627 eV, are the defaults of the DFT code.", "The remaining notes are on the crystal's structure and ground state.", "The magnetic order is undecided, since the lowest states are too close to rank with confidence."]}, "run_times": {"this_property": ["r²SCAN single point (8 atoms, 7×7×7 k-mesh, spin-polarised): 46 s on 4 vCPUs (Intel Xeon).", "NumPy and SciPy, dipolar sum over the spin density: 8 s on 4 vCPUs (Intel Xeon).", "r²SCAN single point with force-theorem magnetic anisotropy, continued from the converged state, 2 runs (8 atoms, 7×7×7 k-mesh, spin-polarised): 7.5 min (14×14×14 k-mesh for the non-self-consistent bands) and 19 min (21×21×21 k-mesh for the non-self-consistent bands) on 4 vCPUs (Intel Xeon).", "Together these used 1.8 vCPU-hours."]}}